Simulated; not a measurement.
{"formula": "Sr2Au6ZnSi", "space_group": "R-3m", "property": "electric field gradients and quadrupole couplings", "method": {"name": "r²SCAN", "program": "dft", "known_error": "These runs use's own PAW data, which differ from the ground state's."}, "notes": ["The gradients are for atoms at rest. Vzz is the tensor's principal value of largest size. A coupling is the size of eQVzz/h, for the isotope's tabulated quadrupole moment Q (Stone, IAEA, INDC(NDS)-0833, 2021).", "Spin–orbit coupling is left out, which can move the gradients at and beside Au. In our tests it moved some heavy elements' by next to nothing, and Bi's in Bi₂Se₃ by over half."], "caution": "Some of these results are doubtful; see the notes after them.", "values": {"sites": {"Sr": {"Vzz_1e21_V_per_m2": -0.79, "asymmetry": 0.17, "isotope": "87Sr", "quadrupole_coupling_size_MHz": 5.81, "highest_NQR_line_MHz": 0.967}, "Au": {"Vzz_1e21_V_per_m2": -23.2, "asymmetry": 0.33, "Vzz_axis": "towards a neighbouring Si", "isotope": "197Au", "quadrupole_coupling_size_MHz": 306, "highest_NQR_line_MHz": 156}, "Zn": {"Vzz_1e21_V_per_m2": -5.92, "asymmetry": 0.01, "isotope": "67Zn", "quadrupole_coupling_size_MHz": 17.5, "highest_NQR_line_MHz": 5.24}, "Si": {"Vzz_1e21_V_per_m2": 2.2, "asymmetry": 0.01}}}, "structure": {"cell": {"a": 6.701, "c": 17.511}, "sites": [["Sr", "6c", 0, 0, 0.2833], ["Au", "18h", 0.1429, 0.8571, 0.1097], ["Zn", "3a", 0, 0, 0], ["Si", "3b", 0, 0, 0.5]], "relaxed_in": "r²SCAN", "starting_structure": "a calculated one from the Alexandria database"}, "ground_state": {"method": "r²SCAN", "program": "dft", "energy_above_hull_meV_per_atom": 84, "magnetic_order": "none"}, "notes_on_the_results": {"notes": ["By Löwdin's projections in the DFT code, Au's d orbitals hold 9.70 electrons, and dxy + dx²−y² − (dxz + dyz)/2 − dz² is +0.10, with z along the axis of Vzz. These counts move charge from anions to cations, so they compare only between sites with like neighbours, and to about 0.03 electron. A positive imbalance makes Vzz more positive, but uneven p orbitals, which aren't counted, often outweigh it.", "The gradient at Au is less sure than the known error says. Those of linear gold(I) were 11 to 38% too small, and those of square-planar gold(III) up to 1.9 mm/s off, most of all where the measured one is near zero.", "At Sr, Zn and Si, a coarser mesh of k-points may change the gradient by up to a quarter, or by 0.04 × 10²¹ V/m² where it is small.", "The remaining notes are on the crystal's structure and ground state.", "The crystal's relaxation began in space group C2/m with 10 atoms in the primitive cell, and ended within 0.03 Å of the higher symmetry of space group R-3m."]}, "run_times": {"this_property": ["r²SCAN single point with electric field gradients (10 atoms, 12×12×12 k-mesh): 2.2 min on 16 vCPUs (Intel Xeon).", "r²SCAN single point with electric field gradients on a coarser k-mesh as a check (10 atoms, 864 k-points): 2.9 min on 4 vCPUs (Intel Xeon).", "r²SCAN single point (10 atoms, 384 k-points): 24 s on 16 vCPUs (Intel Xeon).", "Together these used 53 vCPU-minutes."]}}